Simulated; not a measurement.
{"formula": "KPrSiS4", "space_group": "P2_1", "property": "phonon spectrum", "method": {"name": "harmonic phonons by finite displacements in r²SCAN+rVV10", "program": "Our DFT code for the forces and phonopy 4.13 for the interpolation, with our own scripts for the force constants and sums", "known_error": "In our tests of r²SCAN on insulators without moments, the highest optical frequency at Γ, without any longitudinal shift, was typically 1.3% from the measured one (91 crystals) and the entropy at 298 K 1.2% (62), with nine in ten within about 6 and 4%, but one soft polar mode was 30% too low."}, "notes": ["The force constants are from frozen waves at 8 distinct wavevectors, on a superlattice that is at least 13 Å across.", "The LO–TO splitting is from Born charges and ε∞ found by perturbation theory in our DFT code with r²SCAN.", "The optical frequencies at Γ are without the shift of the longitudinal modes.", "The sums over the modes are given whether or not the crystal survives to each temperature, and leave out anharmonicity and thermal expansion.", "The sums also lack the part of the 4f electrons that are held in the core.", "An instability between the calculated wavevectors could be missed, as could a weak one to a uniform strain.", "The Debye temperature is that of a Debye spectrum with the same mean frequency, and can lie far from the usual one, which rests on the sound waves.", "The dispersion's lines are in the reciprocal axes of the conventional cell, and run from Γ up to the wave that doubles the primitive cell. A point with * is interpolated, which is least sure for the lowest branches, and can make a real mode imaginary. At ζ = 0 the longitudinal modes have their shift for that direction.", "Wavevectors q are in the reciprocal axes of the conventional cell.", "Our tests of these vibrations against measurement had no crystal with a partly filled 4f shell in the core.", "The remaining notes are on the crystal's structure and ground state.", "Pr is calculated as trivalent, with its 4f electrons held in the core, so their moment and levels are left out. Its PAW file is pslibrary's, regenerated with an added f projector that was set by agreement with VASP.", "The gap in r²SCAN+rVV10 is usually too narrow, but the 4f levels that are left out, above all Pr's and Tb's, can really lie inside a wide gap, and make the real one narrower still."], "structure": {"cell": {"a": 6.523, "b": 6.617, "c": 8.574, "beta": 107.72}, "sites": [["K", "2a", 0.2223, 0, 0.4324], ["Pr", "2a", 0.2706, 0.0132, 0.9487], ["Si", "2a", 0.2864, 0.4885, 0.1879], ["S", "2a", 0.0917, 0.4878, 0.3423], ["S", "2a", 0.1018, 0.456, 0.9367], ["S", "2a", 0.4834, 0.7506, 0.2221], ["S", "2a", 0.4847, 0.75, 0.7655]], "relaxed_in": "r²SCAN+rVV10", "starting_structure": "a calculated one from the Open Quantum Materials Database"}, "values": {"has_imaginary_modes": false, "highest_frequency_cm-1": 597, "optical_frequencies_at_gamma_cm-1": [73, 77, 78, 80, 83, 88, 90, 94, 116, 117, 124, 134, 137, 148, 155, 162, 164, 165, 171, 185, 188, 203, 220, 225, 234, 246, 259, 272, 274, 293, 298, 406, 407, 511, 513, 523, 531, 565, 567], "highest_longitudinal_frequency_at_gamma_cm-1": 596, "frequencies_at_zone_boundary_cm-1": {"q = (0, 0, 1/2)": [27, 32, 51, 68, 69, 76, 86, 87, 90, 91, 99, 112, 119, 124, 128, 138, 152, 157, 163, 166, 172, 174, 186, 186, 206, 219, 225, 233, 246, 261, 274, 275, 293, 302, 406, 408, 511, 512, 523, 539, 569, 570], "q = (1/2, 0, 1/2)": [40, 42, 47, 58, 74, 81, 86, 90, 91, 95, 105, 107, 121, 124, 127, 129, 153, 154, 157, 164, 164, 176, 188, 199, 204, 220, 227, 231, 248, 252, 275, 284, 294, 305, 405, 407, 510, 515, 521, 533, 566, 597], "q = (1/2, 0, 0)": [42, 56, 61, 64, 75, 78, 81, 86, 88, 94, 104, 106, 121, 122, 128, 130, 149, 154, 157, 163, 169, 175, 186, 202, 202, 222, 228, 231, 246, 257, 272, 285, 296, 307, 405, 408, 510, 515, 524, 532, 579, 582], "q = (0, 1/2, 0)": [47, 47, 57, 57, 75, 75, 81, 81, 90, 90, 114, 114, 126, 126, 138, 138, 148, 148, 162, 162, 180, 180, 203, 203, 221, 221, 232, 232, 259, 259, 271, 271, 285, 285, 402, 402, 517, 517, 537, 537, 561, 561], "q = (0, 1/2, 1/2)": [49, 49, 61, 61, 75, 75, 83, 83, 92, 92, 114, 114, 128, 128, 136, 136, 147, 147, 162, 162, 179, 179, 202, 202, 224, 224, 232, 232, 257, 257, 270, 270, 284, 284, 402, 402, 515, 515, 535, 535, 563, 563], "q = (1/2, 1/2, 0)": [54, 54, 64, 64, 76, 76, 83, 83, 96, 96, 115, 115, 121, 121, 129, 129, 152, 152, 160, 160, 188, 188, 204, 204, 220, 220, 235, 235, 245, 245, 275, 275, 289, 289, 401, 401, 518, 518, 531, 531, 569, 569], "q = (1/2, 1/2, 1/2)": [58, 58, 67, 67, 73, 73, 80, 80, 96, 96, 115, 115, 120, 120, 129, 129, 152, 152, 161, 161, 188, 188, 203, 203, 220, 220, 235, 235, 245, 245, 275, 275, 289, 289, 401, 401, 518, 518, 529, 529, 571, 571]}, "dispersion_cm-1": {"(ζ, 0, 0)": {"ζ = 0": [0, 0, 0, 73, 77, 79, 80, 83, 89, 90, 94, 116, 117, 124, 134, 138, 148, 159, 162, 164, 171, 185, 187, 199, 203, 222, 225, 234, 246, 263, 274, 278, 293, 310, 406, 408, 511, 513, 523, 537, 565, 586], "ζ = 1/4*": [28, 34, 49, 69, 77, 78, 81, 84, 88, 90, 100, 111, 118, 126, 132, 133, 144, 158, 160, 164, 173, 176, 186, 198, 205, 221, 227, 232, 247, 258, 272, 283, 294, 309, 405, 408, 510, 514, 523, 534, 571, 585], "ζ = 1/2": [42, 56, 61, 64, 75, 78, 81, 86, 88, 94, 104, 106, 121, 122, 128, 130, 149, 154, 157, 163, 169, 175, 186, 202, 202, 222, 228, 231, 246, 257, 272, 285, 296, 307, 405, 408, 510, 515, 524, 532, 579, 582]}, "(0, ζ, 0)": {"ζ = 0": [0, 0, 0, 74, 78, 78, 83, 88, 88, 94, 106, 116, 117, 124, 134, 137, 148, 155, 162, 165, 165, 178, 188, 190, 205, 220, 234, 234, 255, 259, 272, 275, 293, 298, 406, 407, 513, 522, 531, 538, 565, 567], "ζ = 1/4*": [23, 30, 46, 74, 76, 77, 80, 82, 89, 92, 112, 115, 120, 127, 132, 142, 147, 153, 163, 163, 174, 181, 190, 197, 211, 221, 232, 234, 256, 260, 270, 273, 289, 292, 404, 404, 515, 520, 533, 538, 563, 564], "ζ = 1/2": [47, 47, 57, 57, 75, 75, 81, 81, 90, 90, 114, 114, 126, 126, 138, 138, 148, 148, 162, 162, 180, 180, 203, 203, 221, 221, 232, 232, 259, 259, 271, 271, 285, 285, 402, 402, 517, 517, 537, 537, 561, 561]}, "(0, 0, ζ)": {"ζ = 0": [0, 0, 0, 73, 77, 78, 80, 83, 88, 90, 94, 116, 117, 124, 137, 144, 148, 158, 164, 164, 171, 179, 185, 190, 203, 220, 225, 234, 246, 261, 274, 275, 293, 303, 406, 408, 511, 513, 523, 539, 565, 574], "ζ = 1/4*": [18, 21, 35, 72, 73, 78, 82, 84, 87, 93, 96, 114, 117, 124, 136, 138, 150, 158, 163, 164, 171, 178, 185, 188, 204, 220, 225, 233, 246, 261, 274, 275, 293, 302, 406, 408, 511, 513, 523, 539, 567, 573], "ζ = 1/2": [27, 32, 51, 68, 69, 76, 86, 87, 90, 91, 99, 112, 119, 124, 128, 138, 152, 157, 163, 166, 172, 174, 186, 186, 206, 219, 225, 233, 246, 261, 274, 275, 293, 302, 406, 408, 511, 512, 523, 539, 569, 570]}}, "density_of_states": {"bin_width_cm-1": 40, "percent_of_modes": [2, 12, 15, 14, 13, 11, 9, 6, 0, 0, 5, 0, 5, 5, 5]}, "mean_frequency_cm-1": 224, "mean_frequency_by_element_cm-1": {"K": 100, "Pr": 108, "Si": 402, "S": 239}, "debye_temperature_of_the_mean_frequency_K": 429, "widest_gap_cm-1": 102, "branch_groups": [{"branches": 28, "range_cm-1": [0, 237], "kinetic_energy_percent": {"S": 51, "K": 21, "Pr": 21}}, {"branches": 6, "range_cm-1": [243, 311], "kinetic_energy_percent": {"S": 90}}, {"branches": 2, "range_cm-1": [401, 408], "kinetic_energy_percent": {"S": 100}}, {"branches": 4, "range_cm-1": [510, 546], "kinetic_energy_percent": {"Si": 62, "S": 38}}, {"branches": 2, "range_cm-1": [561, 597], "kinetic_energy_percent": {"Si": 66, "S": 34}}], "zero_point_energy_meV_per_atom": 41.6, "vibrational_free_energy_meV_per_atom": {"50 K": 41, "100 K": 37, "200 K": 20, "298 K": -7, "600 K": -131, "1000 K": -354}, "vibrational_entropy_J_per_K_mol_atoms": {"50 K": 3.7, "100 K": 10.7, "200 K": 22.3, "298 K": 30.7, "600 K": 46.9, "1000 K": 59.4}, "isochoric_heat_capacity_J_per_K_mol_atoms": {"50 K": 6.7, "100 K": 13.5, "200 K": 19.6, "298 K": 22.0, "600 K": 24.1, "1000 K": 24.6}, "isochoric_specific_heat_at_298_K_J_per_g_K": 0.458, "mean_on_site_force_constant_N_per_m": {"K": 25, "Pr": 130, "Si": 325, "S": 139}, "rms_displacement_along_one_axis_at_298_K_Å": {"K": 0.16, "Pr": 0.109, "Si": 0.104, "S": 0.12}, "rms_displacement_along_one_axis_at_0_K_Å": {"K": 0.069, "Pr": 0.039, "Si": 0.05, "S": 0.056}, "rms_displacement_by_axis_at_298_K_Å": {"K": {"a": 0.173, "b": 0.171, "c": 0.127}, "Pr": {"a": 0.1, "b": 0.116, "c": 0.108}, "Si": {"a": 0.098, "b": 0.103, "c": 0.107}, "S": {"a": 0.115, "b": 0.127, "c": 0.114}}}, "ground_state": {"method": "r²SCAN+rVV10", "program": "our DFT code", "energy_above_hull_meV_per_atom": 0, "magnetic_order_without_4f_moments": "none"}, "notes_on_the_results": {"notes": ["The zone's boundary is listed only where a wave doubles the cell. The softest mode there has 50% of its kinetic energy on Pr and 38% on S, and moves the atoms mostly along b."]}, "run_times": {"this_property": ["Our DFT code, r²SCAN+rVV10 single point (14 atoms, 48 k-points): 28 s on 4 vCPUs (AMD EPYC).", "Our DFT code, r²SCAN+rVV10 single point, 189 runs: from 7 s (14 atoms, 48 k-points) to 20 s (28 atoms, 24 k-points) on 16 vCPUs (AMD EPYC), summing to 45 min.", "Our DFT code, r²SCAN DFPT permittivity and Born charges with their ground state (14 atoms, 48 k-points, 128-point k-mesh for the field's response in a reduced basis, 384-point k-mesh for the sum of the electric susceptibility): 1.9 min on 16 vCPUs (AMD EPYC).", "phonopy, phonon spectrum and thermal properties from given force constants (14 atoms): 4 s on 4 vCPUs (AMD EPYC).", "phonopy, phonon density of states from given force constants (14 atoms): 2 s on 4 vCPUs (AMD EPYC).", "phonopy, phonon dispersion from given force constants (14 atoms): 2 s on 4 vCPUs (AMD EPYC).", "Together these used 13 vCPU-hours."]}}